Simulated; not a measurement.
{"formula": "C4H6N6O", "space_group": "Cc", "property": "band gap", "method": {"name": "HSE06, without phonons or spin–orbit coupling, but for the values that name the coupling", "program": "dft", "known_error": "In our tests on crystals of molecules or rare-gas atoms, HSE06's gap was 2 to 4.6 eV narrower than our G₀W₀'s and 3.8 narrower than one measured band gap, though 0.3 above one edge of absorption."}, "notes": ["Coordinates of k are in the reciprocal axes of the conventional cell."], "caution": "The crystal's structure or ground state is in some doubt; see the notes after the results.", "structure": {"cell": {"a": 3.589, "b": 15.996, "c": 10.766, "beta": 92.34}, "sites": [["C", "4a", 0, 0.1081, 0], ["C", "4a", 0.0219, 0.1579, 0.3405], ["C", "4a", 0.0514, 0.1622, 0.5422], ["C", "4a", 0.2387, 0.2183, 0.9387], ["H", "4a", 0.0236, 0.184, 0.6365], ["H", "4a", 0.336, 0.4302, 0.3128], ["H", "4a", 0.3938, 0.442, 0.556], ["H", "4a", 0.4498, 0.0339, 0.6422], ["H", "4a", 0.4366, 0.0237, 0.2622], ["H", "4a", 0.4693, 0.3243, 0.7447], ["O", "4a", 0.1027, 0.4916, 0.2098], ["N", "4a", 0.1213, 0.1823, 0.8341], ["N", "4a", 0.172, 0.1765, 0.0439], ["N", "4a", 0.1977, 0.0908, 0.3799], ["N", "4a", 0.2164, 0.0936, 0.5084], ["N", "4a", 0.4238, 0.295, 0.9397], ["N", "4a", 0.4698, 0.3893, 0.3761]], "relaxed_in": "r²SCAN+rVV10", "starting_structure": "a measured one from the Crystallography Open Database"}, "values": {"band_gap_eV": 5.38, "gap_type": "direct", "valence_top_at": "zone-boundary point k = (0.5, 0.5, −0.5)", "conduction_bottom_at": "zone-boundary point k = (0.5, 0.5, −0.5)", "least_direct_gap_eV": 5.38, "band_gap_with_spin_orbit_eV": 5.38}, "ground_state": {"method": "r²SCAN+rVV10", "program": "dft", "energy_above_hull_meV_per_atom": 215, "band_gap_eV": 4.41, "magnetic_order": "none"}, "notes_on_the_results": {"notes": ["Spin–orbit coupling doesn't change the gap in r²SCAN on this structure, and so is taken not to change HSE06's.", "The remaining notes are on the crystal's structure and ground state.", "Its volume ends 7% smaller and its cell's a ends 7% shorter than in the measured structure from which it began. The calculation leaves out thermal and zero-point expansion."]}, "run_times": {"this_property": ["HSE06 single point with band energies (34 atoms, 20 k-points, bands at 3 k-points): 34 s on 16 vCPUs (Intel Xeon).", "r²SCAN single point (34 atoms, 45 k-points): 12 s on 4 vCPUs (Intel Xeon).", "r²SCAN single point (34 atoms, 144 k-points): 16 s on 16 vCPUs (Intel Xeon).", "r²SCAN single point with band energies, 3 runs (34 atoms, 45 k-points): from 13 s (bands at 30 k-points) to 24 s (bands at 85 k-points) on 16 vCPUs (Intel Xeon), summing to 55 s.", "r²SCAN+SOC single point with band energies (34 atoms, 45 k-points, with a search for the band edges over many further k-points): 95 s on 16 vCPUs (Intel Xeon).", "Together these used 54 vCPU-minutes.", "Of these, the runs added for a study of the band edges with spin–orbit coupling (methods run: r²SCAN, r²SCAN+SOC) used 45 vCPU-minutes.", "A calculation may also rest on runs that weren't added for it."]}}